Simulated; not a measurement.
{"formula": "PbSe3", "space_group": "P2_1/m", "property": "phonon spectrum", "method": {"name": "harmonic phonons by finite displacements in r²SCAN+rVV10", "program": "The DFT code for the forces and phonopy 4.13 for the interpolation, with our own scripts for the force constants and sums", "known_error": "In our tests of r²SCAN on insulators without moments, the highest optical frequency at Γ, without any longitudinal shift, was typically 1.3% from the measured one (91 crystals) and the entropy at 298 K 1.2% (62), with nine in ten within about 6 and 4%, but one soft polar mode was 30% too low."}, "notes": ["The force constants are from frozen waves at 10 distinct wavevectors, on a superlattice that is at least 12 Å across.", "The LO–TO splitting is from Born charges and ε∞ found by perturbation theory with r²SCAN.", "The sums over the modes are given whether or not the crystal survives to each temperature, and leave out anharmonicity and thermal expansion.", "An instability between the calculated wavevectors could be missed, as could a weak one to a uniform strain.", "The Debye temperature is that of a Debye spectrum with the same mean frequency, and can lie far from the usual one, which rests on the sound waves.", "The dispersion's lines are in the reciprocal axes of the conventional cell, and run from Γ up to the wave that doubles the primitive cell. A point with * is interpolated, which is least sure for the lowest branches, and can make a real mode imaginary. At ζ = 0 the longitudinal modes have their shift for that direction.", "Wavevectors q are in the reciprocal axes of the conventional cell.", "The vibrations are calculated without spin–orbit coupling, which can shift them with such heavy atoms.", "The remaining notes are on the crystal's structure and ground state.", "Without spin–orbit coupling, the gap in r²SCAN+rVV10 of a compound of Pb, Bi or Po can be far wider than the real one, as it is in PbTe and Bi₂Te₃."], "caution": "Some of these results are doubtful; see the notes after them.", "structure": {"cell": {"a": 6.066, "b": 4.195, "c": 9.632, "beta": 105.53}, "sites": [["Pb", "2e", 0.2191, 0.25, 0.4126], ["Se", "2e", 0.6929, 0.25, 0.3772], ["Se", "2e", 0.7371, 0.25, -0.0548], ["Se", "2e", 1.0277, 0.25, 0.8506]], "relaxed_in": "r²SCAN+rVV10", "starting_structure": "a calculated one from the Alexandria database"}, "values": {"has_imaginary_modes": null, "highest_frequency_cm-1": 368, "optical_frequencies_at_gamma_cm-1": [26, 30, 35, 44, 49, 52, 64, 64, 82, 93, 106, 112, 114, 116, 122, 141, 145, 153, 165, 348, 365], "frequencies_at_zone_boundary_cm-1": {"q = (0, 0, 1/2)": [9, 13, 23, 27, 30, 31, 35, 39, 53, 65, 66, 82, 93, 105, 114, 116, 117, 122, 141, 145, 163, 165, 351, 365], "q = (1/2, 0, 1/2)": [16, 23, 29, 34, 35, 41, 41, 50, 68, 69, 81, 103, 114, 116, 117, 120, 133, 143, 143, 150, 155, 162, 348, 368], "q = (1/2, 0, 0)": [22, 23, 24, 28, 33, 35, 41, 51, 69, 71, 79, 103, 113, 117, 117, 120, 135, 140, 146, 153, 154, 163, 349, 366], "q = (0, 1/2, 0)": [35, 35, 44, 44, 46, 46, 49, 49, 61, 61, 79, 79, 87, 87, 125, 125, 130, 130, 137, 137, 148, 148, 354, 354], "q = (1/2, 1/2, 1/2)": [39, 39, 42, 42, 49, 49, 50, 50, 74, 74, 79, 79, 124, 124, 127, 127, 134, 134, 144, 144, 151, 151, 355, 355], "q = (1/2, 1/2, 0)": [40, 40, 44, 44, 45, 45, 51, 51, 67, 67, 86, 86, 124, 124, 127, 127, 135, 135, 144, 144, 151, 151, 354, 354], "q = (0, 1/2, 1/2)": [40, 40, 43, 43, 46, 46, 49, 49, 51, 51, 79, 79, 87, 87, 126, 126, 131, 131, 138, 138, 148, 148, 354, 354]}, "dispersion_cm-1": {"(ζ, 0, 0)": {"ζ = 0": [0, 0, 0, 27, 30, 35, 44, 49, 53, 64, 64, 93, 106, 112, 114, 116, 122, 128, 141, 145, 154, 165, 350, 365], "ζ = 1/8*": [8, 9, 19, 30, 33, 34, 43, 48, 51, 65, 68, 100, 105, 113, 115, 115, 121, 131, 141, 146, 154, 165, 349, 365], "ζ = 1/4*": [16, 16, 24, 30, 31, 40, 44, 49, 54, 67, 74, 104, 113, 114, 116, 116, 121, 138, 142, 148, 155, 164, 349, 365], "ζ = 3/8*": [21, 21, 25, 28, 32, 37, 42, 50, 67, 68, 78, 103, 113, 116, 117, 120, 129, 141, 144, 151, 155, 163, 349, 366], "ζ = 1/2": [22, 23, 24, 28, 33, 35, 41, 51, 69, 71, 79, 103, 113, 117, 117, 120, 135, 140, 146, 153, 154, 163, 349, 366]}, "(0, ζ, 0)": {"ζ = 0": [0, 0, 0, 26, 31, 35, 44, 49, 52, 64, 64, 82, 93, 106, 114, 116, 122, 133, 141, 145, 153, 165, 348, 365], "ζ = 1/8*": [12, 19, 24, 27, 28, 41, 43, 46, 54, 61, 71, 82, 92, 103, 115, 120, 123, 133, 139, 143, 150, 163, 349, 364], "ζ = 1/4*": [18, 25, 33, 34, 40, 41, 45, 49, 59, 60, 77, 83, 91, 95, 123, 124, 128, 130, 134, 140, 143, 160, 350, 361], "ζ = 3/8*": [33, 34, 36, 38, 41, 48, 48, 55, 56, 63, 78, 85, 87, 89, 124, 127, 128, 131, 135, 138, 141, 155, 351, 358], "ζ = 1/2": [35, 35, 44, 44, 46, 46, 49, 49, 61, 61, 79, 79, 87, 87, 125, 125, 130, 130, 137, 137, 148, 148, 354, 354]}, "(0, 0, ζ)": {"ζ = 0": [0, 0, 0, 27, 30, 35, 44, 49, 52, 64, 64, 82, 93, 106, 112, 114, 118, 122, 141, 145, 162, 165, 350, 365], "ζ = 1/8*": [2, 8, 9, 26, 29, 36, 43, 48, 53, 64, 64, 82, 93, 105, 112, 115, 118, 122, 141, 145, 162, 165, 350, 365], "ζ = 1/4*": [5, 15, 18, 24, 25, 37, 39, 45, 53, 65, 65, 82, 93, 105, 113, 116, 117, 122, 141, 145, 163, 165, 351, 365], "ζ = 3/8*": [8, 17, 22, 24, 26, 34, 38, 40, 53, 65, 65, 82, 93, 105, 113, 116, 117, 122, 141, 145, 163, 165, 351, 365], "ζ = 1/2": [9, 13, 23, 27, 30, 31, 35, 39, 53, 65, 66, 82, 93, 105, 114, 116, 117, 122, 141, 145, 163, 165, 351, 365]}}, "density_of_states": {"bin_width_cm-1": 20, "percent_of_modes": [3, 15, 17, 9, 6, 8, 20, 11, 2, 0, 0, 0, 0, 0, 0, 0, 0, 6, 3]}, "mean_frequency_cm-1": 109, "mean_frequency_by_element_cm-1": {"Pb": 66, "Se": 124}, "debye_temperature_of_the_mean_frequency_K": 210, "widest_gap_cm-1": 183, "branch_groups": [{"branches": 22, "range_cm-1": [0, 165], "kinetic_energy_percent": {"Se": 73, "Pb": 27}}, {"branches": 2, "range_cm-1": [348, 368], "kinetic_energy_percent": {"Se": 100}}], "zero_point_energy_meV_per_atom": 20.3, "vibrational_free_energy_meV_per_atom": {"50 K": 18, "100 K": 9, "200 K": -24, "298 K": -69, "600 K": -249, "1000 K": -548}, "vibrational_entropy_J_per_K_mol_atoms": {"50 K": 11.6, "100 K": 23.5, "200 K": 38.6, "298 K": 48.1, "600 K": 65.2, "1000 K": 77.9}, "isochoric_heat_capacity_J_per_K_mol_atoms": {"50 K": 14.0, "100 K": 20.0, "200 K": 23.2, "298 K": 24.1, "600 K": 24.7, "1000 K": 24.9}, "isochoric_specific_heat_at_298_K_J_per_g_K": 0.217, "mean_on_site_force_constant_N_per_m": {"Pb": 68, "Se": 111}, "rms_displacement_along_one_axis_at_298_K_Å": null, "rms_displacement_along_one_axis_at_0_K_Å": null, "rms_displacement_by_axis_at_298_K_Å": null}, "ground_state": {"method": "r²SCAN+rVV10", "program": "dft", "energy_above_hull_meV_per_atom": 93, "magnetic_order": "none"}, "notes_on_the_results": {"notes": ["The optical frequencies at Γ are without the shift of the longitudinal modes, which takes none above the highest.", "The zone's boundary is listed only where a wave doubles the cell. The softest mode there has 67% of its kinetic energy on Pb and 33% on Se, and moves the atoms mostly along a. Pb moves furthest.", "A mode at Γ or on the zone's boundary is too soft, beside the calculation's noise, to be sure of its frequency or that it's real, so the displacements are unsettled and may be far off, and the sums at 50 to 200 K are less sure than the rest.", "The remaining notes are on the crystal's structure and ground state.", "The crystal's relaxation moved far from the starting structure."]}, "run_times": {"this_property": ["r²SCAN+rVV10 single point, 89 runs: from 9 s (8 atoms, 256 k-points) to 3.5 min (32 atoms, 64 k-points) on 16 vCPUs, summing to 1.9 h.", "r²SCAN DFPT permittivity and Born charges with their ground state (8 atoms, 168 k-points, 1,274-point k-mesh for the density and further k-points of its own for the field's response): 2.2 min on 16 vCPUs (AMD EPYC).", "phonopy, phonon spectrum and thermal properties from given force constants (8 atoms): 3 s on 4 vCPUs (AMD EPYC).", "phonopy, phonon density of states from given force constants (8 atoms): 2 s on 4 vCPUs (AMD EPYC).", "phonopy, phonon dispersion from given force constants (8 atoms): 2 s on 4 vCPUs (AMD EPYC).", "Together these used 31 vCPU-hours."]}}